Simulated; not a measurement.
{"step": "SiClI2* → SiI2* + Cl*", "face": "PtSi(011)", "about": "Part of a network of reactions for the thermal atomic layer deposition of PtSi on itself. The slab was cut from the crystal at rev-vdW-DF2's lattice (a = 5.657, b = 3.626, c = 5.967 Å), and is 8.2 Å thick, with its lowest 50% of atoms held and Si outermost. In rev-vdW-DF2 it had the lowest surface energy of 37 endings of 9 low-index faces that aren't polar, each in its smallest cell, at chemical potentials midway between those of the film's equilibria with its two neighbouring solids. In rev-vdW-DF2's tests of this slab with Cl, CO and an adatom, a finer k-mesh than the energies' moved an energy of adsorption by up to 0.02 eV (1.4%), and more held layers by 0.11 eV (9.7%), where the percentages are of those energies' mean size.", "method": "Plane-wave PAW DFT in our DFT code. rev-vdW-DF2 made the structures and vibrations, from starts that learned potentials proposed, and r²SCAN+rVV10, optB88-vdW and RPBE are single points on those structures. optB88-vdW is close kin to rev-vdW-DF2, so their agreement shows little, and RPBE has no dispersion, so it binds large fragments too weakly. A star marks what is adsorbed. Each fragment is alone in its cell on a clean face, where a film that grows is crowded and rough. Energies are electronic, with no zero-point energy unless they say so. The slab is Pt48Si48, with its lowest 48 atoms held, in a cell of 1.58 nm² by 25 Å, with a dipole correction. Its k-mesh is 2×2 shifted for structures and 2×2 shifted for energies, which are extrapolated from a Gaussian smearing of 0.2 eV. Each energy had a search for lower electronic states. rev-vdW-DF2's also tested for a magnet, and the other methods have spin only where it found one. Wavenumbers are with the slab held still, so by the reduced mass the stretch of a bond to one of its atoms is too low, by up to about half where that atom is much the lighter. Reactants and products are each at their lowest found, and apart, from runs that aren't among those timed here. Atoms count as bonded within 1.22 times the sum of their covalent radii plus 0.1 Å, and hollows of different stacking aren't told apart.", "search": "The learned potential PET-MAD began 18 scans and 40 guesses with the bonds half made, and refined the lowest, which it also tried at 24 other places. Another learned potential climbed from 32 copies of the lowest tops. A second search began from a low pose of SiClI2* that DFT had relaxed, and DFT also tried pulling that apart. DFT tried 5 of the lowest paths, and a lower one may exist. Moves between sites and conformers are taken to be faster than the step. One calculator jumped between all these structures, which is the likely cause of any warning on its trajectory's energy.", "known_errors": ["Against 15 barriers of small molecules on Ru, Rh, Ir and NiAl, derived from measurements (three are those of functionals that match molecular beams, one of them RPBE), the mean absolute error was 0.41 eV (46% of the mean size) in rev-vdW-DF2, 0.50 (55%) in r²SCAN+rVV10, 0.35 (39%) in optB88-vdW and 0.16 (18%) in RPBE. On average rev-vdW-DF2 put the 7 from the gas 0.56 eV (77%) too low, the 5 splittings on the surface 0.29 eV (31%) too low and the 3 recombinations 0.28 eV (22%) too high. In rev-vdW-DF2, 29 differences between them of over 0.2 eV (0.87 on average) were 58% off, and 86% had the right sign. So rev-vdW-DF2 missed our pass mark (0.2 eV and 25%, with differences under 50% off and 85% right in sign). RPBE met it. Trends between faces are barely tested. No measured case had a halogen, a precursor or a large ligand, or was on Mo or a silicide.", "A random 162 steps were searched again on PET-MAD alone, about three times as hard and from another seed. In rev-vdW-DF2 its top was over 0.1 eV lower (about 14% of a typical barrier) in 24, and that much higher in 11. Only 10 of the lower ones were converged saddles that lead to the products, and those were at most 0.5 eV lower.", "As a test of the program alone, VASP made r²SCAN+rVV10 single points on the same structures for 1099 steps of smaller fragments without spin. Its barriers differed from our DFT code's by a mean 0.004 eV (0.6% of their mean size), and by at most 0.03."], "outcome": "The top is a saddle that was converged on DFT's forces, with a negative curvature along its mode. DFT relaxations from its two sides gave the structures before and after it. Those could stop at 0.05 eV/Å, so either may be a shelf and no true minimum. The Cl–Si distance is already 2.74 Å in the minimum before this saddle, which is past what counts as a bond. ", "top_above_the_reactants_eV": {"rev-vdW-DF2": 0.04, "r²SCAN+rVV10": 0.05, "optB88-vdW": 0.04, "RPBE": 0.09, "range": "0.05 eV, of values near zero (0.01 eV without RPBE)"}, "reaction_energy_eV": {"rev-vdW-DF2": -0.16, "r²SCAN+rVV10": -0.18, "optB88-vdW": -0.2, "RPBE": -0.31, "range": "0.15 eV, 71% of their mean size (0.04 eV without RPBE)", "signs": "agree"}, "rates": {"about": "By transition-state theory, at kT/h over the highest in free energy of the top and the two sides, with no tunnelling, diffusion or count of equivalent paths. Where two fragments meet, a constant is per site, and is to be multiplied by both coverages. The adsorbate's atoms vibrate harmonically on a rigid slab, with imaginary modes and those under 50 cm⁻¹ raised to that, which understates the entropy of what is loosely bound.", "°C": [200, 300, 400], "forward": {"rev-vdW-DF2_zero_point_change_to_the_top_eV": -0.01, "rev-vdW-DF2_prefactor_over_the_top_at_300_°C_per_s": "3.0e+12", "log10_rate_constant_per_s": {"rev-vdW-DF2": [12.1, 12.2, 12.2], "r²SCAN+rVV10": [12.0, 12.1, 12.1], "optB88-vdW": [12.1, 12.2, 12.3], "RPBE": [11.6, 11.8, 11.9], "range": [0.5, 0.4, 0.4], "range_without_RPBE": [0.1, 0.1, 0.2]}}, "backward": {"rev-vdW-DF2_zero_point_change_to_the_top_eV": -0.02, "rev-vdW-DF2_prefactor_over_the_top_at_300_°C_per_s": "4.1e+12", "log10_rate_constant_per_s": {"rev-vdW-DF2": [10.7, 11.1, 11.3], "r²SCAN+rVV10": [10.4, 10.8, 11.1], "optB88-vdW": [10.3, 10.7, 11.0], "RPBE": [8.6, 9.3, 9.8], "range": [2.1, 1.8, 1.5], "range_without_RPBE": [0.4, 0.4, 0.3]}}}, "in_rev-vdW-DF2": {"apart": {"SiClI2*": "Cl to 1 Si; Si to 1 Pt; I to 1 Si (×2)", "Cl*": "Cl to 1 Si", "SiI2*": "Si to 2 Pt and 1 Si"}, "along_the_path": {"before": {"eV_against_the_top_on_the_structures_mesh": -0.04, "parting_Cl1–Si2_Å": 2.74, "bonded": "Cl to 1 Si; Si to 1 Pt; I to 1 Si (×2)"}, "top": {"eV_against_the_top_on_the_structures_mesh": 0.0, "parting_Cl1–Si2_Å": 2.84, "bonded": "Cl to 1 Si; Si to 1 Pt; I to 1 Si (×2)"}, "after": {"eV_against_the_top_on_the_structures_mesh": -0.4, "parting_Cl1–Si2_Å": 3.29, "bonded": "Cl to 1 Si; Si to 2 Pt; I to 1 Si (×2)"}}, "at_the_top": {"bonds_to_the_slab_Å": {"Cl1–Si(s)": [2.13], "Si2–Pt(s)": [2.38], "I3–Si(s)": [2.55], "I4–Si(s)": [2.54]}, "own_bonds_Å": {"Si2–I3": 3.07}, "bader_charge_e": -0.69, "bader_charges_e": {"Cl1": -0.71, "Si2": 0.78, "I3": -0.37, "I4": -0.39}, "work_function_eV": {"clean": 5.07, "with_it": 4.83}, "d_band_centre_of_the_bonded_atoms_when_clean_eV": -3.52, "largest_move_of_a_slab_atom_Å": 0.2, "wavenumbers_cm-1": "85i 25 32 42 46 80 117 120 127 157 278 296", "structure_Å": "Cl1 0.00 0.00 2.02; Si2 0.22 -2.77 1.46; I3 1.12 -5.58 2.28; I4 -2.83 -2.69 2.49; Si(s) -0.37 -0.02 -0.07; Pt(s) -0.54 -2.41 -0.77; Si(s) 1.94 -5.67 -0.12; Si(s) -2.86 -2.66 -0.06"}}, "notes": ["Past the top further bonds part, to give SiI* + Cl* + I*, so the path doesn't end at the equation's products, and any backward rate follows only from detailed balance."], "doubts": ["Some of these results are doubtful; see the notes after them."], "notes_on_the_results": {"doubts": ["SiClI2* is 0.31 eV higher in rev-vdW-DF2 in the lowest pose found with no bond past the usual limit."]}, "run_times": ["a search for a fragment's poses with the learned potential PET-MAD (100 atoms): 651 s on 16 vCPUs (Intel Xeon).", "a search for a step's saddles with the learned potential PET-MAD, 2 runs (100 atoms): 1,103 to 2,136 s each on 16 vCPUs (AMD EPYC, Intel Xeon).", "rev-vdW-DF2 search for a saddle and its ends in our DFT code, with the learned potential PET-MAD choosing the steps, 4 runs (100 atoms): 359 to 11,742 s each on 16 vCPUs (AMD EPYC, Intel Xeon).", "rev-vdW-DF2 relaxation of a slab in our DFT code (96 atoms): 43 s on 16 vCPUs (AMD EPYC).", "rev-vdW-DF2 single point on a slab in our DFT code, with a search for lower electronic states, 3 runs (96 to 100 atoms): 25 to 674 s each on 16 vCPUs (AMD EPYC, Intel Xeon).", "r²SCAN+rVV10 single point on a slab in our DFT code, with a search for lower electronic states, 2 runs (96 to 100 atoms): 137 to 251 s each on 16 vCPUs (AMD EPYC, Intel Xeon).", "optB88-vdW single point on a slab in our DFT code, with a search for lower electronic states, 2 runs (96 to 100 atoms): 42 s each on 16 vCPUs (AMD EPYC).", "RPBE single point on a slab in our DFT code, with a search for lower electronic states, 2 runs (96 to 100 atoms): 25 to 43 s each on 16 vCPUs (AMD EPYC, Intel Xeon).", "searches for saddles and their ends with a learned potential, and not DFT (100 atoms): 30 s on one shared H100.", "rev-vdW-DF2 force constants of an adsorbate by finite differences in our DFT code (100 atoms): 1,483 s on 16 vCPUs (Intel Xeon)."]}